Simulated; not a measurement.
{"formula": "GdOs2", "space_group": "P6_3/mmc", "property": "Mössbauer parameters", "of": {"nucleus": "189Os"}, "method": {"name": "r²SCAN", "program": "dft", "known_error": "These runs use the DFT code's usual PAW data, as the ground state did."}, "notes": ["The parameters are for atoms at rest. Velocities are for the γ ray of 36.2 keV. The coupling is eQVzz, for the ground level's tabulated quadrupole moment Q of +860 mb (Stone, IAEA, INDC(NDS)-0833, 2021). A site's number counts its element's sites in the structure's order.", "The hyperfine field rests on the calculated magnetic order, leaves out its orbital and dipolar parts, which can be as large, and isn't given as a value. It has hardly been tested at this nucleus, and may be several times off.", "The isomer shift is against a source of ¹⁸⁹Ir, from the density at the nucleus by a straight line that is fitted to the measured shifts of 5 sites. So few sites, none of them in an alloy, make the known error itself unsure, and three of them are complex ions, which we calculated in salts of our own choice. We haven't compared this nucleus's calculated couplings with measured ones.", "Spin–orbit coupling is left out, which can move the gradients at and beside Gd and Os. In our tests it moved some heavy elements' by next to nothing, and Bi's in Bi₂Se₃ by over half.", "The gradients are those of the magnetic state, whose order, uneven filling of the orbitals or slight distortion can give a site a gradient or an asymmetry that the structure's symmetry forbids.", "The remaining notes are on the crystal's structure and ground state.", "r²SCAN can choose the wrong magnetic order in a metal."], "caution": "The crystal's structure or ground state is in some doubt; see the notes after the results.", "values": {"sites": {"Os1": {"isomer_shift_mm_per_s": -1.1, "quadrupole_coupling_mm_per_s": -15.98, "Vzz_1e21_V_per_m2": -22.4, "asymmetry": 0, "Vzz_axis": "along c", "contact_hyperfine_field_T": null}, "Os2": {"isomer_shift_mm_per_s": -1.59, "quadrupole_coupling_mm_per_s": -11.42, "Vzz_1e21_V_per_m2": -16.0, "asymmetry": 0.12, "Vzz_axis": "at right angles to c", "contact_hyperfine_field_T": null}}, "mean_isomer_shift_mm_per_s": -1.47}, "structure": {"cell": {"a": 5.289, "c": 8.96}, "sites": [["Gd", "4f", "1/3", "2/3", 0.0658], ["Os", "2a", 0, 0, 0], ["Os", "6h", 0.8295, 0.659, 0.25]], "relaxed_in": "r²SCAN", "starting_structure": "a measured one from the Crystallography Open Database"}, "ground_state": {"method": "r²SCAN", "program": "dft", "energy_above_hull_meV_per_atom": 0, "magnetic_order": "ferromagnetic"}, "notes_on_the_results": {"notes": ["At Os1 the calculation gives a contact hyperfine field of −34.0 T, counted as positive along the crystal's net spin moment.", "At Os2 the calculation gives a contact hyperfine field of −34.4 T, counted as positive along the crystal's net spin moment.", "By Löwdin's projections in the DFT code, Os1's d orbitals hold 6.98 electrons, and dxy + dx²−y² − (dxz + dyz)/2 − dz² is +0.20, with z along the axis of Vzz; Os2's d orbitals hold 6.93 electrons, and dxy + dx²−y² − (dxz + dyz)/2 − dz² is +0.24, with z along the axis of Vzz. These counts move charge from anions to cations, so they compare only between sites with like neighbours, and to about 0.03 electron. A positive imbalance makes Vzz more positive, but uneven p orbitals, which aren't counted, often outweigh it.", "The remaining notes are on the crystal's structure and ground state.", "Learned potentials relaxed some other structures of this formula and put them higher, and DFT didn't calculate them, so one may still be lower."]}, "run_times": {"this_property": ["r²SCAN single point with electric field gradients (12 atoms, 1,008 k-points, spin-polarised): 3.0 min on 4 vCPUs (Intel Xeon).", "r²SCAN single point with electric field gradients on a coarser k-mesh as a check (12 atoms, 600 k-points, spin-polarised): 4.0 min on 4 vCPUs (Intel Xeon).", "r²SCAN single point (12 atoms, 600 k-points, spin-polarised): 46 s on 16 vCPUs (AMD EPYC).", "Together these used 40 vCPU-minutes."]}}